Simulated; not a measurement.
{"formula": "Sr3ZnPtO6", "space_group": "R-3c", "property": "point defect", "of": {"defect": "Al on Zn's site"}, "method": {"name": "r²SCAN supercell at one k-point, searched from several starting structures in PBEsol, corrected for its size, and set against HSE06's band edges", "program": "VASP 6.6.1, with our DFT code for the band edges and the permittivity, and pydefect 0.10.1 for the correction"}, "notes": ["Charges from +1 to −1 were calculated, in a supercell of 66 atoms whose images lie 9.6 Å apart. There, at one mean-value k-point, away from Γ, VASP relaxed twelve defect structures with PBEsol, and then, with r²SCAN, the best at each charge that the defect held. A relaxation stops, often at its first step in the second functional, once it is predicted to gain under 4 meV more in the first or 8 meV in the second, and that gain is counted. One that runs out of steps may have up to 50 meV left. The size correction (after Kumagai and Oba) uses a static permittivity of 12.9 to 13.5 by axis.", "The band edges are HSE06's, by our DFT code, 4.4 eV apart. Aligned by the mean electrostatic potential, HSE06's valence-band top lies 0.88 eV below r²SCAN's, and its conduction-band bottom 0.47 eV above r²SCAN's, whose gap is 3.04 eV with the supercell's settings. These values leave out spin–orbit coupling, which narrows the ground state's gap by 0.07 eV. Unless it is said below, a deep level stays put while those edges move, so its depth changes by that edge's shift.", "Only the nearest neighbours are listed, so longer bonds may be left out.", "The remaining notes are on the crystal's structure and ground state.", "In our tests on compounds of Rh, Ir, Pd, Pt or Au with oxygen or a halogen, the gap in r²SCAN was typically 30 to 50% narrower than HSE06's, which may itself be too wide."], "caution": "Some of these results are doubtful; see the notes after them.", "structure": {"cell": {"a": 9.602, "c": 11.245}, "sites": [["Sr", "18e", 0.3644, 0, 0.25], ["Zn", "6a", 0, 0, 0.25], ["Pt", "6b", 0, 0, 0], ["O", "36f", 0.0202, 0.1727, 0.3861]], "relaxed_in": "r²SCAN", "starting_structure": "a measured one from the Crystallography Open Database"}, "values": {"stable_charges": null, "transition_levels": null, "formation_energy_with_fermi_level_at_valence_band_top_eV": null, "formation_energy_with_fermi_level_in_mid_gap_eV": null}, "ground_state": {"method": "r²SCAN", "program": "our DFT code", "energy_above_hull_meV_per_atom": 0, "magnetic_order": "none"}, "notes_on_the_results": {"notes": ["The defect's levels aren't settled, since at a charge of 0 and −1 a run didn't finish or didn't settle.", "The study goes on without counting those runs of the defect, so none of the numbers below is settled. As the Fermi level rises through the gap, the defect's charge goes from +1 to −1. (+1/−1) lies 2.92 eV above the valence-band top and 1.48 eV below the conduction-band bottom. It takes more than one electron at once, but there the charge 0 lies 0.08 eV higher, so near that a negative U isn't shown. A missing state could only deepen the donor level.", "At a charge of +1, it has 6 O at 2.00 Å, where Zn had 6 O at 2.19 Å. At a charge of −1, it has 5 O at 1.73 to 2.08 Å, where Zn had 6 O at 2.19 Å (of which 1 O is now 2.76 Å away), and lies 0.4 Å off the site, and one O atom has moved 1.6 Å off its site.", "Formation energy, not settled: 1.45 eV with the Fermi level in mid-gap (−0.75 eV at the valence-band top and 0.69 eV at the conduction-band bottom), under the conditions of growth that favour the defect most, with chemical potentials, counted from the elements at 0 K, of −6.54 eV for Al and −2.16 eV for Zn, in equilibrium with elemental Pt, solid Sr₄PtO₆ from the Materials Project, solid Sr₃Al₄O₉ (structure by analogy) and solid Sr₃Pt₂O₆ (structure by analogy). Where the energy is below zero, the defect would form until it had moved the Fermi level.", "At a charge of −1 the defect can capture a hole from the valence-band top, which frees 2.83 eV. Its luminescence isn't settled, since its levels aren't, so these numbers are only for information. The atoms then move, by 7.6 amu^½ Å in mass-weighted distance, and give 1.67 eV to phonons, so the emission peaks at 1.16 eV. Of that relaxation, 0.27 eV is the correction for the cell's size, mostly for the ions' polarisation beyond it. The motion and its forces are only those within the cell. By the forces that set off that motion, the phonons' mean energy is 26 meV, and so the Huang–Rhys factor is 65. That makes the band 0.49 eV wide at half its height in the cold, and 0.72 eV at 300 K. The two states' parabolas cross 0.20 eV up, which is the classical barrier to capture without light. Any error in HSE06's gap passes into these energies. This capture is at the level (0/−1), 2.83 eV above the valence-band top and 1.56 eV below the conduction-band bottom. That isn't among the levels above, since the state at a charge of 0 misses being stable by 0.08 eV where it comes nearest. In that state, with one unpaired electron and 56% of the atoms' spin on one Pt, it has 5 O at 1.85 to 2.05 Å, where Zn had 6 O at 2.19 Å (of which 1 O is now 2.51 Å away).", "At a charge of 0 and −1 at least one starting structure didn't settle, or rearranged the whole cell, and is left out."], "on_the_method": {"known_error": "Twenty donors' levels were 0.15 eV from measured ones on average, but the seven deeper than 0.1 eV were 0.4 off and the worst 1.4; formation energies were 0.5 eV off for Schottky and Frenkel pairs, nearly all in halides, and a like calculation of neutral oxygen vacancies was 0.8 eV off."}}, "run_times": {"this_property": ["Our DFT code, r²SCAN single point (22 atoms, 32 k-points): 11 s on 4 vCPUs (Intel Xeon).", "Our DFT code, HSE06 single point with band energies (22 atoms, 3×3×3 k-mesh, bands at 2 k-points): 35 s on 16 vCPUs (AMD EPYC).", "Our DFT code, r²SCAN single point with band energies (22 atoms, 80 k-points, bands at 4 k-points): 19 s on 4 vCPUs (Intel Xeon).", "Our DFT code, r²SCAN DFPT Γ-point phonons, permittivity and Born charges with their ground state (22 atoms, 32 k-points, further k-points of its own for the field's response): 57 s on 16 vCPUs (Intel Xeon).", "pydefect, finite-size charge corrections, 11 runs: 2 to 3 s each on 4 vCPUs (AMD EPYC), summing to 25 s.", "Its runs, timed or not, include those on the perfect crystal, and any on an element, but not those behind its hull of competing phases."]}}